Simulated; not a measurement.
{"formula": "Ba2HOBr", "space_group": "P3m1", "property": "lattice thermal conductivity", "of": {"temperature_K": 600}, "method": {"name": "the phonons' Boltzmann equation with three-phonon, four-phonon and isotope scattering, and wave-like tunnelling between branches, on forces from r²SCAN+rVV10", "program": "The DFT code, phono3py 4.13 and FourPhonon 1.3, with our own scripts for the force constants", "known_error": "In our test of r²SCAN near 300 K on 7 crystals with such strongly damped phonons, it was typically a factor of 1.4 from the measured value, and mostly too low. None of those was a metal or a magnet, or held hydrogen."}, "notes": ["The crystal is taken as perfectly ordered, and any mixing of its elements on one kind of site, as in a solid solution, would usually lower the conductivity, and greatly if their masses differ widely.", "The conductivity is a mean over directions, for the perfect lattice as it is at 0 K, whether or not that survives to this temperature.", "The force constants were fitted to the forces in 166 randomly displaced supercells, with Born charges found by perturbation theory with r²SCAN.", "The strongest bonds set the cubic forces' share, which says little of a loosely held atom.", "The carriers' medians are weighted by the heat that each mode carries, and that of the free path needn't be the product of the other two. These medians follow whichever modes still carry the heat, so more scattering can raise them.", "Branches are counted from the lowest at each wavevector.", "The phonons' mesh has 2,601 wavevectors, and a listed mode's share of the heat is that of all its equivalent wavevectors together. The modes nearest Γ also stand for the longer waves that the mesh misses, so their shares, and those of the lowest frequencies, depend on the mesh. The four-phonon rates are sampled at random, so the lifetime and share of a mode that is scattered mostly that way can be far off.", "Tunnelling between branches is in the conductivity, and is left out of the shares of the heat and of the medians.", "Hydrogen's zero-point motion is large, and its effect on the force constants is left out. In our test, r²SCAN gave LiH 1.5 times its measured conductivity, and NaH 3 times a pressed pellet's.", "An element's sites are numbered in the order in which the structure lists them.", "Wavevectors q are in the reciprocal axes of the conventional cell.", "The remaining notes are on the crystal's structure and ground state.", "The gap in r²SCAN+rVV10 is typically 20 to 30% too narrow, by our tests."], "caution": "Some of these results are doubtful; see the notes after them.", "structure": {"cell": {"a": 4.363, "c": 7.858}, "sites": [["Ba", "1a", 0, 0, 0], ["Ba", "1b", "1/3", "2/3", 0.4078], ["O", "1a", 0, 0, 0.3088], ["H", "1b", "1/3", "2/3", 0.0596], ["Br", "1c", "2/3", "1/3", 0.7128]], "relaxed_in": "r²SCAN+rVV10", "starting_structure": "a guess, made by putting other elements into another crystal's structure, and relaxing or resizing it with learned potentials"}, "values": {"conductivity_W_per_m_K": 1.9, "conductivity_by_axis_W_per_m_K": {"a": 2.1, "b": 2.1, "c": 1.5}, "isotopically_pure_conductivity_W_per_m_K": 1.9, "conductivity_in_100_nm_grains_W_per_m_K": 1.7, "conductivity_by_axis_within_one_100_nm_grain_W_per_m_K": {"a": 1.8, "b": 1.8, "c": 1.3}, "frequency_below_which_heat_is_carried_in_100_nm_grains_cm-1": {"50%": 54, "90%": 99}, "percent_of_heat_by_the_lowest_three_branches_in_100_nm_grains": 79, "lattice_thermal_diffusivity_mm2_per_s": 1.3, "isochoric_heat_capacity_MJ_per_m3_K": 1.49, "heat_carriers": {"median_free_path_nm": 11, "median_speed_km_per_s": 1.6, "median_lifetime_ps": 6.1, "percent_of_heat_capacity_that_carries_half_the_heat": 4.5}, "frequency_below_which_heat_is_carried_cm-1": {"50%": 51, "90%": 91}, "percent_of_heat_by_frequency_cm-1": {"0 to 50": 49, "50 to 100": 42, "100 to 150": 3, "150 to 200": 0, "200 to 250": 0, "250 to 300": 1, "over 300": 4}, "percent_of_heat_by_branch": {"1": 36, "2": 26, "3": 20, "4": 6, "5": 3, "6": 1, "7 to 15": 9}, "modes_that_carry_the_most_heat": [{"branch": 3, "at": "q = (1/17, 0, 0)", "equivalent_wavevectors": 6, "frequency_cm-1": 19, "speed_km_per_s": 3.7, "lifetime_ps": 21, "percent_of_heat": 2.2}, {"branch": 1, "at": "q = (1/17, 1/17, 0)", "equivalent_wavevectors": 6, "frequency_cm-1": 14, "speed_km_per_s": 1.6, "lifetime_ps": 130, "percent_of_heat": 1.8}, {"branch": 2, "at": "q = (0, 1/17, 1/9)", "equivalent_wavevectors": 6, "frequency_cm-1": 13, "speed_km_per_s": 2.0, "lifetime_ps": 56, "percent_of_heat": 1.4}, {"branch": 1, "at": "q = (1/17, 0, 0)", "equivalent_wavevectors": 6, "frequency_cm-1": 9, "speed_km_per_s": 1.9, "lifetime_ps": 39, "percent_of_heat": 1.1}, {"branch": 1, "at": "q = (1/17, 0, 1/9)", "equivalent_wavevectors": 6, "frequency_cm-1": 13, "speed_km_per_s": 2.0, "lifetime_ps": 38, "percent_of_heat": 1.1}, {"branch": 1, "at": "q = (0, 1/17, 1/9)", "equivalent_wavevectors": 6, "frequency_cm-1": 11, "speed_km_per_s": 1.6, "lifetime_ps": 61, "percent_of_heat": 1.0}, {"branch": 1, "at": "q = (1/17, 2/17, 1/9)", "equivalent_wavevectors": 12, "frequency_cm-1": 23, "speed_km_per_s": 1.6, "lifetime_ps": 36, "percent_of_heat": 0.9}, {"branch": 3, "at": "q = (0, 0, 1/9)", "equivalent_wavevectors": 2, "frequency_cm-1": 17, "speed_km_per_s": 3.6, "lifetime_ps": 25, "percent_of_heat": 0.8}], "heat_capacity_weighted_anharmonic_linewidth_percent_of_frequency": 5.9, "cubic_forces_at_classical_thermal_displacements_percent_of_harmonic": 29, "four_phonon_percent_of_heat_carrying_phonons_scattering": 19, "tunnelling_percent_of_conductivity": 7}, "ground_state": {"method": "r²SCAN+rVV10", "program": "dft", "energy_above_hull_meV_per_atom": 17, "magnetic_order": "none"}, "notes_on_the_results": {"notes": ["The conductivity would be 32% higher without four-phonon scattering, and 3% lower in the relaxation-time approximation.", "Our own correction for the longest sound waves, which phono3py's mesh samples poorly, gives 5% of the conductivity.", "The grains' walls are taken to scatter every phonon. The conductivity in grains includes 0.14 W/(m K) of tunnelling, which was calculated again with the walls' scattering added to the modes' widths. The values by axis within one grain include tunnelling.", "Tunnelling isn't calculated again for the mean values without four-phonon scattering and with one isotope of each element, but is held at 0.14 W/(m K).", "By the fitted force constants, the lowest optical mode at Γ is 69 cm⁻¹, moving the atoms mostly perpendicular to c, with 84% of its kinetic energy on Ba (56% on Ba2 and 28% on Ba1) and 13% on Br; and the lowest mode of the waves that double the cell, at A, is 40 cm⁻¹, moving the atoms mostly perpendicular to c, with 93% of its kinetic energy on Ba (48% on Ba2 and 44% on Ba1). Under 40 cm⁻¹ the fit can be off by tens of cm⁻¹, and can hide a weak instability. A mode can be low because its atoms are heavy, so these shares needn't show which atom is held most loosely.", "At 600 K its phonons are strongly damped. Heat then also shifts their frequencies, which is left out, and can change the value by a third or more.", "A separate calculation of its harmonic spectrum, by frozen waves, found no imaginary mode at its own wavevectors."]}, "run_times": {"this_property": ["Drawing of randomly displaced supercells: 1 s on 4 vCPUs (AMD EPYC).", "r²SCAN+rVV10 single point, 120 runs: from 10 s (20 atoms, 2×2×2 k-mesh) to 29 s (30 atoms, 6 k-points) on 4 vCPUs (Intel Xeon), summing to 35 min.", "r²SCAN+rVV10 single point, 50 runs: from 4 s to 20 s (both of those: 30 atoms, 2×2×2 k-mesh) on 16 vCPUs, summing to 8.5 min.", "r²SCAN DFPT permittivity and Born charges with their ground state (5 atoms, 81 k-points, further k-points of its own for the field's response): 19 s on 4 vCPUs (Intel Xeon).", "phono3py and FourPhonon, phonon Boltzmann transport with three-phonon scattering and randomly sampled four-phonon processes, after a fit of force constants to given forces (5 atoms, 2,601 three-phonon q-points): 2.7 min on 16 vCPUs (Intel Xeon).", "Together these used 5.3 vCPU-hours."]}}